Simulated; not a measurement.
{"formula": "Na2Mn(SO4)2", "space_group": "C2/c", "property": "electric field gradients and quadrupole couplings", "method": {"name": "r²SCAN+U (U = 1.7 eV on Mn)", "program": "dft", "known_error": "In our tests on 74 crystals, none a known magnet or with a U, 83 quadrupole couplings lay typically 10% from the measured ones, but small ones can be far off, and in four salts with nearly degenerate d orbitals Fe's Mössbauer splittings were mostly 1.6 to 3 times too large."}, "notes": ["The gradients are for atoms at rest. Vzz is the tensor's principal value of largest size. A coupling is the size of eQVzz/h, for the isotope's tabulated quadrupole moment Q (Stone, IAEA, INDC(NDS)-0833, 2021). A site's number counts its element's sites in the structure's order.", "The gradients are those of the magnetic state, whose order, uneven filling of the orbitals or slight distortion can give a site a gradient or an asymmetry that the structure's symmetry forbids. Where it makes a site's atoms differ, the largest is given. An NQR line leaves out the hyperfine field of that order, which would split it.", "The remaining notes are on the crystal's structure and ground state.", "In our tests on oxides of divalent Mn or Ni, the gap in r²SCAN with a U was mostly too narrow, by up to 1.8 eV.", "r²SCAN+U can choose the wrong magnetic order, or give one to a crystal that really has none."], "caution": "Some of these results are doubtful; see the notes after them.", "values": {"sites": {"Na": {"Vzz_1e21_V_per_m2": 0.96, "asymmetry": 0.9, "Vzz_axis": "at 54° to its shortest bond (to O)", "isotope": "23Na", "quadrupole_coupling_size_MHz": 2.41, "highest_NQR_line_MHz": 1.36}, "Mn": {"Vzz_1e21_V_per_m2": 3.95, "asymmetry": 0.01, "isotope": "55Mn", "quadrupole_coupling_size_MHz": 31.5, "highest_NQR_line_MHz": 9.46}, "S": {"Vzz_1e21_V_per_m2": -0.51, "asymmetry": 0.29, "isotope": "33S", "quadrupole_coupling_size_MHz": 0.848, "highest_NQR_line_MHz": 0.43}, "O1": {"Vzz_1e21_V_per_m2": 13.3, "asymmetry": 0.09, "isotope": "17O", "quadrupole_coupling_size_MHz": 8.26, "highest_NQR_line_MHz": 2.47}, "O2": {"Vzz_1e21_V_per_m2": 13.9, "asymmetry": 0.06, "isotope": "17O", "quadrupole_coupling_size_MHz": 8.59, "highest_NQR_line_MHz": 2.58}, "O3": {"Vzz_1e21_V_per_m2": 14.0, "asymmetry": 0.08, "isotope": "17O", "quadrupole_coupling_size_MHz": 8.69, "highest_NQR_line_MHz": 2.6}, "O4": {"Vzz_1e21_V_per_m2": 13.6, "asymmetry": 0.26, "isotope": "17O", "quadrupole_coupling_size_MHz": 8.39, "highest_NQR_line_MHz": 2.48}}}, "structure": {"cell": {"a": 10.065, "b": 8.132, "c": 8.676, "beta": 116.68}, "sites": [["Na", "8f", 0.137, 0.0531, 0.4404], ["Mn", "4e", 0, 0.5789, 0.25], ["S", "8f", 0.1901, 0.2866, 0.1872], ["O", "8f", 0.1111, 0.1278, 0.1409], ["O", "8f", 0.1463, 0.3951, 0.0357], ["O", "8f", 0.1464, 0.2387, 0.731], ["O", "8f", 0.1543, 0.3689, 0.3173]], "relaxed_in": "r²SCAN+U (U = 1.7 eV on Mn)", "starting_structure": "a calculated one from the Materials Project"}, "ground_state": {"method": "r²SCAN+U", "program": "dft", "energy_above_hull_meV_per_atom": 1, "magnetic_order": "antiferromagnetic"}, "notes_on_the_results": {"notes": ["Where the asymmetry is near 1, Vzz's sign and axis say little."]}, "run_times": {"this_property": ["r²SCAN+U single point with electric field gradients (52 atoms, 72 k-points, spin-polarised): 84 s on 16 vCPUs (AMD EPYC)."]}}